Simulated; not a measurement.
{"formula": "Li2ScPaSe4", "space_group": "P2/m", "property": "plasma frequency and Fermi velocity", "method": {"name": "r²SCAN", "program": "The DFT code and BoltzTraP2 26.3.1", "known_error": "In our tests on 28 metals, its plasma frequencies missed the measured ones by 13% in the median and were mostly too high, most of all in the magnets Fe and FeSn, at 1.7 and 2.6 times the measured."}, "notes": ["BoltzTraP2 interpolated the bands from 1170 irreducible k-points. The sums over the Fermi surface are at 300 K, without spin–orbit coupling. The plasma frequency is Drude's, unscreened. All electrons are taken to have one mean free path λ, which isn't calculated. Correlations that make electrons heavier are left out.", "In reality an actinide's 5f bands are much changed by spin–orbit coupling and by correlation, which are left out, so these figures are only a rough guide wherever those bands reach the Fermi level.", "These are the figures of the magnetic order that is given, and can change much with that order.", "The remaining notes are on the crystal's structure and ground state.", "Few compounds of Pa have been made, so a missing competing phase is likelier than usual.", "A partly filled 5f shell has several states in r²SCAN, and a calculation can end in one that is up to 0.1 eV per atom above the lowest, with another gap and another ranking of the magnetic orders.", "r²SCAN puts the filled 5f levels of protactinium too high and the empty ones too low, which can close a gap.", "r²SCAN can give a metal moments that are too large, or that the real one lacks, and can choose the wrong order."], "caution": "The crystal's structure or ground state is in some doubt; see the notes after the results.", "structure": {"cell": {"a": 6.895, "b": 3.909, "c": 6.935, "beta": 108.63}, "sites": [["Li", "1a", 0, 0, 0], ["Li", "1e", 0.5, 0.5, 0], ["Sc", "1f", 0, 0.5, 0.5], ["Pa", "1g", 0.5, 0, 0.5], ["Se", "2m", 0.2374, 0, 0.7455], ["Se", "2n", 0.2332, 0.5, 0.2407]], "relaxed_in": "r²SCAN", "starting_structure": "a calculated one from the Alexandria database"}, "values": {"plasma_frequency_eV": 1.2, "rms_fermi_velocity_1e5_m_per_s": 1.85, "resistivity_times_mean_free_path_1e-16_ohm_m2": 65.4, "lowest_plasma_frequency_eV": 0.27, "highest_plasma_frequency_eV": 1.65, "resistivity_times_mean_free_path_along_best_axis_1e-16_ohm_m2": 37.1, "resistivity_times_mean_free_path_along_worst_axis_1e-16_ohm_m2": null}, "ground_state": {"method": "r²SCAN", "program": "dft", "energy_above_hull_meV_per_atom": 36, "magnetic_order": "antiferromagnetic"}, "notes_on_the_results": {"notes": ["The plasma frequency is 1.65 eV along a, 1.24 along b and 0.27 normal to the ab plane, with a root mean square of 1.20. On their own k-mesh, these sums have 0.35 states per eV and atom at the Fermi level.", "The resistivity times λ is 37.1 × 10⁻¹⁶ Ω m² along a, 55.8 along b and 1000 normal to the ab plane, with a harmonic mean of 65.4. A product of over 999 isn't given as a value, since it is only rough, and the k-mesh's noise can make it far too low.", "The remaining notes are on the crystal's structure and ground state.", "The ground state's moments on protactinium are the spins alone, without the orbital moments that spin–orbit coupling brings. The real moments on protactinium, and their order, may be quite different, or they may vanish.", "Spin–orbit coupling takes the ground state's density of states at the Fermi level from 0.37 to 0.44 per eV per atom."]}, "run_times": {"this_property": ["r²SCAN single point with band energies, 8 runs (16 atoms, 252 k-points, spin-polarised): from 25 s (bands at 170 k-points) to 2.1 min (bands at 585 k-points) on 16 vCPUs, summing to 9.2 min.", "BoltzTraP2, band interpolation and Boltzmann transport, 4 runs (16 atoms, 12 bands): from 2 s (67 irreducible k-points) to 7 s (1,170 irreducible k-points) on 4 vCPUs (Intel Xeon), summing to 14 s.", "Together these used 2.5 vCPU-hours."]}}